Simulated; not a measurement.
{"material": "amorphous Si₈₆Mg₁₄ oxynitride with 66% N", "family": "silicate glasses and oxynitrides", "design": {"base": "Si", "second": "Mg", "second_percent": 14, "third": null, "third_percent": 0, "fourth": null, "fourth_percent": 0, "nitrogen": 66}, "nominal_atomic_percent": {"Mg": 5.84, "N": 38.48, "O": 19.82, "Si": 35.86}, "method": "One cell of this glass, which learned potentials quenched from the melt and DFT then relaxed. One cell's values scatter about the glass's. Springs kept the hot anions from pairing. So fast a quench leaves more disorder than a real glass has, and the composition may really crystallise or unmix. VASP then calculated the cells in r²SCAN+rVV10 at one k-point, without spin. A cell counts as relaxed if no force is over 0.15 eV/Å. A learned potential proposes how the ions follow a strain or a field, and directions in which it slides are pinned. That can leave one cell's modulus a fifth too high. The moduli are Voigt's averages, an upper bound. Neighbours are counted within 1.32 times the cation's usual distance to its three nearest anions, and their means are over the cations. The mean bond length averages each kind of bond's median. The formation energy is from the elements' crystals and molecules, whose runs had their own cutoff and k-meshes, with no correction. The electrons' responses are plain r²SCAN's. The spectrum is of independent electrons on a finer mesh, with the empty bands raised by HSE06's shift. Tauc's line is fitted where α is 30,000 to 200,000 per cm, and no gap is given where it ends well below the cells' lowest transitions. The index is at 633 nm, from ε∞ in a finite field, with that spectrum's dispersion.", "check_against_measurements": {"summary": "Against measurements on dense films and bulk glasses of oxides and oxynitrides, this method's mean error, and its root-mean-square error in a change, were: density 1% low and 5% (45 cases); Young's modulus 18% low and 21% (29 cases); index 1% high and 3% (34 cases); dielectric constant κ 3% low and 37% (76 cases); Tauc gap 13% low and 23% (31 cases, and 1 with no value). Over amorphous materials of all sorts, they were 1% high and 2% for 50 bond lengths, and 1% high and 13% for 53 coordination numbers. No formation energy or thermal conductivity was compared.", "properties": {"density": {"bar": "met", "least_change_taken_as_resolved": "12%"}, "Young's modulus": {"bar": "missed, with an error in a change of 21% (23% among films), against a bar of 11% and 64% for predicting no change", "least_change_taken_as_resolved": "26%"}, "refractive index": {"bar": "missed, with an error in a change of 4.1% among films, against a bar of 3.5% and 19% for predicting no change", "least_change_taken_as_resolved": "7%"}, "dielectric constant κ": {"bar": "missed, with an error in a change of 37% (45% among films), against a bar of 15% and 90% for predicting no change", "least_change_taken_as_resolved": "45%"}, "Tauc gap": {"bar": "missed, with an error in a change of 23%, against a bar of 9% and 39% for predicting no change", "least_change_taken_as_resolved": "26%"}, "mean bond length": {"bar": "missed, with an error in a change of 2.7% among films, against a bar of 2% and 22% for predicting no change", "least_change_taken_as_resolved": "4%"}, "mean coordination number": {"bar": "missed, with an error in a change of 13% (15% among films), against a bar of 10% and 69% for predicting no change", "least_change_taken_as_resolved": "17%"}}}, "atoms_in_the_cell": {"Mg": 6, "N": 38, "O": 19, "Si": 35}, "density_g_per_cm3": 2.918, "youngs_modulus_gpa": 172.245, "mean_coordination": 4.195, "mean_bond_length_angstrom": 1.795, "formation_energy_ev_per_atom": -1.642, "static_dielectric_constant": 8.519, "refractive_index": 1.881, "tauc_gap_ev": 4.735, "bulk_modulus_gpa": 114.644, "shear_modulus_gpa": 68.92, "electronic_dielectric_constant": 3.451, "hse06_gap_between_levels_at_gamma_ev": 3.9, "failures": [], "structure_from_the_learned_potential": {"cubic_cell_side_angstrom": 10.377, "positions_angstrom": {"Mg": [[4.228, 4.589, 4.215], [5.517, 7.229, 3.319], [6.731, 7.505, 8.798], [1.917, 9.007, 0.443], [10.354, 0.546, 5.548], [1.915, 0.597, 8.673]], "N": [[2.831, 9.482, 7.413], [1.769, 4.953, 2.289], [6.096, 9.591, 0.328], [8.99, 9.523, 6.743], [2.088, 5.654, 5.089], [8.857, 4.051, 8.175], [9.334, 6.932, 8.469], [3.541, 6.993, 6.846], [9.618, 3.795, 1.678], [8.626, 10.143, 9.585], [0.468, 5.15, 10.027], [2.796, 8.389, 4.683], [5.895, 1.043, 2.387], [7.193, 4.071, 5.978], [4.527, 8.885, 2.608], [4.554, 2.771, 0.739], [4.05, 4.372, 6.666], [0.61, 1.984, 3.27], [2.016, 0.654, 5.307], [5.553, 6.156, 5.039], [9.471, 8.802, 1.625], [6.496, 5.97, 7.431], [3.147, 5.127, 10.347], [8.505, 0.707, 1.934], [0.166, 6.914, 3.44], [5.981, 10.207, 8.244], [1.594, 9.439, 2.524], [5.918, 3.637, 8.727], [9.548, 9.257, 4.18], [2.992, 1.517, 2.676], [4.698, 7.878, 9.111], [9.992, 4.588, 4.186], [7.041, 3.428, 1.347], [1.875, 7.384, 9.033], [1.72, 2.845, 0.671], [10.367, 1.358, 7.939], [0.732, 0.481, 0.499], [8.397, 6.82, 5.213]], "O": [[8.138, 5.482, 10.365], [3.39, 10.165, 9.988], [4.757, 10.057, 5.629], [6.987, 8.959, 2.932], [5.103, 3.1, 3.544], [9.15, 2.277, 5.895], [2.617, 3.298, 4.84], [7.959, 5.749, 2.681], [6.952, 1.695, 10.02], [4.413, 5.73, 2.525], [8.099, 2.607, 3.676], [2.637, 7.386, 1.671], [1.887, 5.121, 7.751], [0.64, 7.678, 6.406], [0.871, 3.409, 6.563], [0.435, 9.308, 8.65], [3.229, 2.851, 8.808], [6.803, 1.283, 5.817], [4.625, 1.806, 7.039]], "Si": [[4.552, 2.144, 2.405], [3.096, 9.827, 5.776], [0.247, 8.549, 2.891], [8.167, 4.673, 1.405], [1.924, 5.679, 9.248], [2.165, 1.858, 4.177], [4.805, 5.93, 6.595], [2.959, 8.603, 2.962], [7.0, 0.163, 9.596], [7.326, 1.925, 2.205], [9.31, 8.316, 5.663], [0.778, 4.204, 1.038], [7.642, 2.569, 5.347], [9.932, 2.845, 7.305], [4.802, 9.487, 9.539], [4.487, 3.196, 7.8], [2.224, 4.309, 6.273], [1.074, 5.462, 3.737], [9.543, 10.304, 0.694], [9.557, 10.269, 8.153], [0.382, 7.749, 8.179], [9.368, 5.431, 9.205], [2.257, 7.214, 5.733], [3.166, 3.368, 10.375], [9.79, 3.159, 3.275], [5.589, 0.562, 6.699], [1.488, 1.441, 1.712], [8.482, 9.571, 2.805], [3.316, 8.032, 8.148], [5.773, 9.753, 2.023], [9.112, 6.047, 3.832], [7.056, 5.848, 5.748], [7.178, 4.316, 7.729], [6.064, 2.994, 10.356], [3.116, 5.822, 1.591]]}}, "structure_relaxed_by_dft": {"cubic_cell_side_angstrom": 10.379, "positions_angstrom": {"Mg": [[4.232, 4.594, 4.211], [5.509, 7.227, 3.308], [6.738, 7.514, 8.782], [1.92, 8.987, 0.436], [10.362, 0.551, 5.566], [1.896, 0.583, 8.7]], "N": [[2.827, 9.484, 7.426], [1.771, 4.953, 2.285], [6.099, 9.598, 0.334], [8.995, 9.534, 6.738], [2.097, 5.66, 5.084], [8.861, 4.058, 8.162], [9.337, 6.931, 8.472], [3.535, 7.001, 6.847], [9.62, 3.788, 1.687], [8.631, 10.149, 9.583], [0.467, 5.141, 10.029], [2.794, 8.404, 4.691], [5.904, 1.04, 2.398], [7.19, 4.075, 5.972], [4.525, 8.889, 2.607], [4.553, 2.766, 0.748], [4.047, 4.372, 6.668], [0.616, 1.982, 3.27], [2.022, 0.665, 5.327], [5.54, 6.162, 5.038], [9.479, 8.807, 1.613], [6.493, 5.974, 7.425], [3.143, 5.127, 10.355], [8.511, 0.71, 1.925], [0.168, 6.918, 3.436], [5.994, 10.195, 8.245], [1.594, 9.453, 2.516], [5.911, 3.653, 8.734], [9.546, 9.254, 4.17], [3.0, 1.516, 2.69], [4.691, 7.875, 9.119], [9.998, 4.593, 4.187], [7.043, 3.425, 1.345], [1.872, 7.389, 9.049], [1.723, 2.835, 0.683], [10.37, 1.358, 7.92], [0.745, 0.472, 0.484], [8.39, 6.828, 5.21]], "O": [[8.144, 5.472, 10.367], [3.39, 10.159, 9.998], [4.759, 10.06, 5.639], [6.991, 8.956, 2.927], [5.118, 3.1, 3.564], [9.155, 2.293, 5.885], [2.617, 3.308, 4.836], [7.966, 5.743, 2.682], [6.947, 1.696, 10.012], [4.414, 5.731, 2.522], [8.098, 2.608, 3.676], [2.631, 7.392, 1.681], [1.887, 5.137, 7.75], [0.645, 7.675, 6.413], [0.882, 3.414, 6.566], [0.435, 9.313, 8.639], [3.23, 2.854, 8.816], [6.822, 1.276, 5.829], [4.642, 1.805, 7.053]], "Si": [[4.562, 2.142, 2.422], [3.096, 9.835, 5.791], [0.25, 8.554, 2.884], [8.172, 4.665, 1.406], [1.921, 5.678, 9.253], [2.168, 1.86, 4.186], [4.794, 5.936, 6.596], [2.956, 8.618, 2.971], [7.005, 0.159, 9.6], [7.33, 1.923, 2.201], [9.286, 8.327, 5.654], [0.777, 4.194, 1.041], [7.638, 2.576, 5.345], [9.94, 2.854, 7.301], [4.806, 9.48, 9.553], [4.486, 3.199, 7.804], [2.228, 4.321, 6.273], [1.077, 5.465, 3.734], [9.554, 10.309, 0.685], [9.56, 10.277, 8.152], [0.382, 7.748, 8.182], [9.372, 5.428, 9.204], [2.254, 7.223, 5.731], [3.166, 3.362, 0.006], [9.797, 3.158, 3.285], [5.601, 0.559, 6.708], [1.497, 1.42, 1.72], [8.486, 9.571, 2.793], [3.311, 8.03, 8.156], [5.772, 9.757, 2.027], [9.119, 6.053, 3.836], [7.045, 5.851, 5.739], [7.174, 4.323, 7.729], [6.06, 2.994, 10.358], [3.111, 5.826, 1.59]]}}, "run_times": ["melt and quench on the learned potential PET-MAD-S 1.6 (with VASP's single points, to correct its pressure), 6 runs (98 to 103 atoms): 6,668 to 7,088 s each on 4 vCPUs (AMD EPYC).", "r²SCAN+rVV10 relaxation in VASP, 6 runs (98 to 103 atoms): 164 to 511 s each on 16 vCPUs (AMD EPYC, Intel Xeon).", "r²SCAN response to a field in VASP, 4 runs (98 to 101 atoms): 698 to 1,224 s each on 16 vCPUs (AMD EPYC, Intel Xeon).", "r²SCAN+rVV10 force constants in VASP, 4 runs (98 to 101 atoms): 431 to 629 s each on 16 vCPUs (AMD EPYC, Intel Xeon).", "r²SCAN+rVV10 elastic constants in VASP, 6 runs (98 to 103 atoms): 603 to 1,302 s each on 16 vCPUs (AMD EPYC).", "HSE06 levels in VASP, 4 runs (98 to 101 atoms): 104 to 166 s each on 16 vCPUs (AMD EPYC, Intel Xeon).", "r²SCAN optical spectrum in VASP, 4 runs (98 to 101 atoms): 480 to 856 s each on 16 vCPUs (AMD EPYC)."]}